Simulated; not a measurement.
{"formula": "Ba4Ga2O7", "space_group": "P2_1/c", "property": "point defect", "of": {"defect": "La on Ba's site", "site": ["Ba", "4e", 0.2452, 0.2142, 0.9566]}, "method": {"name": "r²SCAN supercell at one k-point, searched from several starting structures in PBEsol, relaxed in VASP, given its energies by single points in our DFT code, corrected for its size, and set against HSE06's band edges", "program": "VASP 6.6.1 for the supercells' structures, with our DFT code for their energies, our DFT code for the band edges and the permittivity, and pydefect 0.10.1 for the correction", "known_error": "Twenty donors' levels were 0.15 eV from measured ones on average, but the seven deeper than 0.1 eV were 0.4 off and the worst 1.4; formation energies were 0.5 eV off for Schottky and Frenkel pairs, nearly all in halides, and a like calculation of neutral oxygen vacancies was 0.8 eV off. All those tests but the oxygen vacancies' had VASP's energies for the supercells, and not our DFT code's. The cells weren't relaxed again in our DFT code, which would usually change the energies only slightly."}, "notes": ["Charges from +1 to −1 were calculated, in a supercell of 156 atoms whose images lie 12.9 Å apart. There, at one mean-value k-point, away from Γ, VASP relaxed 13 defect structures with PBEsol, and then, with r²SCAN, the best at each charge that the defect held. A relaxation stops, often at its first step in the second functional, once it is predicted to gain under 4 meV more in the first or 8 meV in the second, and that gain is counted. One that runs out of steps may have up to 50 meV left. The size correction (after Kumagai and Oba) uses a static permittivity taken as 22 to 23 by axis. In our DFT code's perturbation theory with r²SCAN a polar vibration is too near zero in frequency to fix the permittivity, and that vibration is taken as real and very soft. Of three sites it is on the one that is lowest at a charge of +1, by 0.40 and 0.78 eV in PBEsol. Its other charges were started only there, and on another site its levels may differ. Of the six sites that Ba has, only three were calculated.", "Where La has a partly filled d or f shell, its levels are less sure, since r²SCAN misplaces such a shell.", "The remaining notes are on the crystal's structure and ground state.", "The gap in r²SCAN is typically 20 to 30% too narrow, by our tests."], "caution": "Some of these results are doubtful; see the notes after them.", "structure": {"cell": {"a": 17.72, "b": 10.683, "c": 7.293, "beta": 98.77}, "sites": [["Ba", "4e", 0.0773, 0.0841, 0.6754], ["Ba", "4e", 0.0964, 0.7144, 0.5066], ["Ba", "4e", 0.2452, 0.2142, 0.9566], ["Ba", "4e", 0.2503, 0.5452, 0.7945], ["Ba", "4e", 0.4043, 0.7365, 0.5486], ["Ba", "4e", 0.4194, 0.1044, 0.6696], ["Ga", "4e", 0.0661, 0.0737, 0.2036], ["Ga", "4e", 0.2652, 0.5599, 0.299], ["Ga", "4e", 0.4106, 0.071, 0.187], ["O", "2a", 0, 0, 0], ["O", "4e", 0.0064, 0.6559, 0.1816], ["O", "4e", 0.1001, 0.5682, 0.8381], ["O", "4e", 0.1418, 0.1848, 0.1793], ["O", "4e", 0.1827, 0.5344, 0.4186], ["O", "4e", 0.2609, 0.0613, 0.6176], ["O", "4e", 0.2842, 0.7196, 0.2319], ["O", "4e", 0.3445, 0.1773, 0.2837], ["O", "4e", 0.3524, 0.0023, 0.9682], ["O", "4e", 0.4254, 0.5638, 0.8481], ["O", "4e", 0.4946, 0.1603, 0.1497]], "relaxed_in": "r²SCAN", "starting_structure": "a measured one from the Crystallography Open Database"}, "values": {"host_band_gap_eV": 5.04, "stable_charges": null, "transition_levels": [{"charges": "+1/0", "above_valence_band_eV": null, "below_conduction_band_eV": null}, {"charges": "0/-1", "above_valence_band_eV": null, "below_conduction_band_eV": null}], "formation_energy_with_fermi_level_at_valence_band_top_eV": {"+1": -3.05, "0": null, "-1": 5.21}, "formation_energy_with_fermi_level_in_mid_gap_eV": -0.53, "growth_for_these_energies": {"favours_the_defect": "most", "chemical_potentials_from_elements_at_0_K_eV": {"La": -3.31, "Ba": -1.61}, "in_equilibrium_with": ["solid BaGa₄ from the Materials Project", "solid BaLa₂O₄ from the Materials Project", "solid Ba₆La₂Ga₄O₁₅ from the Materials Project"]}, "unpaired_electrons": {"+1": 0, "0": 1, "-1": 0}}, "ground_state": {"method": "r²SCAN", "program": "our DFT code", "energy_above_hull_meV_per_atom": 0, "magnetic_order": "none"}, "notes_on_the_results": {"notes": ["Aligned by the mean electrostatic potential, HSE06's valence-band top lies 0.75 eV below r²SCAN's, and its conduction-band bottom 0.23 eV above r²SCAN's, whose gap is 4.07 eV with the supercell's settings. Unless it is said below, a deep level stays put while those edges move, so its depth changes by that edge's shift.", "The formation energies and levels are from single points in our DFT code with r²SCAN, at the same k-point, on the structures that VASP relaxed: the perfect cell's and the defect's at charges of +1, 0 and −1, and also as the trapped electron distorts it. The elements' energies are our DFT code's too, as the chemical potentials are. The structures, the spins, the orbitals that decide which states count and the relaxation that follows a capture are VASP's. So are r²SCAN's own gap and band edges above.", "The charges' crossing (+1/−1) lies 4.13 eV above the valence-band top.", "At a charge of +1, it has 8 O at 2.44 to 2.97 Å, where Ba had 8 O at 2.59 to 3.01 Å. At a charge of −1, it has 8 O at 2.19 to 2.97 Å, where Ba had 8 O at 2.59 to 3.01 Å, and 2 O atoms have moved 0.7 to 0.9 Å off their sites. At a charge of 0 the defect has the localised electron. 36% of its orbital is on one Ga, with 37% in all on three O nearby. The Ga's 4 bonds to O, of 1.85 to 1.92 Å, lengthen by between 0.06 and 0.22 Å. The Ga moves 0.35 Å relative to those neighbours.", "The following capture's numbers are only for information, and aren't settled, since the energy of one of its two charges isn't. At a charge of 0 the defect can capture a hole from the valence-band top, which frees 3.98 eV. The atoms then move, by 8.0 amu^½ Å in mass-weighted distance, and give 1.80 eV to phonons, so the emission peaks at 2.18 eV. Of that relaxation, 0.28 eV is the correction for the cell's size, mostly for the ions' polarisation beyond it. The motion and its forces are only those within the cell. By the forces that set off that motion, the phonons' mean energy is 44 meV, and so the Huang–Rhys factor is 41. That makes the band 0.67 eV wide at half its height in the cold, and 0.80 eV at 300 K. The two states' parabolas cross 0.66 eV up, which is the classical barrier to capture without light. Any error in HSE06's gap passes into these energies.", "At a charge of 0 the electron is loosely trapped. In our tests such ones came out up to 1.1 eV deeper than in HSE06, so that charge's energy and levels aren't settled.", "These numbers aren't settled, and are only for information. The charges that came out stable are +1, 0 and −1. With the Fermi level at the valence-band top, the formation energy came out at 0.93 eV at a charge of 0. A localised carrier's energy is from an orbital of the distorted cell without it, and moves with its band edge from r²SCAN to HSE06. Counted from the valence-band top, the runs put the level (+1/0) at 3.98 eV and the level (0/−1) at 4.28 eV.", "O₂ is taken as no richer than at 1000 K and 1 bar, and all else is at 0 K. With the Fermi level less than 3.05 eV above the valence-band top its energy is below zero, so it would form until it had pushed the Fermi level back.", "Only the nearest neighbours are listed, so longer bonds may be left out. HSE06 often makes so wide a gap too narrow, by a few tenths of an eV or, in the widest, by over 2 eV, so levels may lie further from one edge or both than is given, and one just inside the true gap may be missed. The edges' error also passes into the formation energies of charged states, and of those with a shallow or localised carrier."]}, "run_times": {"this_property": ["Our DFT code, r²SCAN single point, 6 runs: from 63 s (78 atoms, 12 k-points) to 12 min (156 atoms, 1 k-point, spin-polarised) on 4 vCPUs (Intel Xeon), summing to 36 min.", "Our DFT code, HSE06 single point with band energies (78 atoms, 4 k-points, bands at 1 k-point): 11 min on 32 vCPUs (AMD EPYC).", "Our DFT code, r²SCAN single point with band energies (78 atoms, 16 k-points, bands at 4 k-points): 1.9 min on 16 vCPUs (Intel Xeon).", "Our DFT code, r²SCAN single point with band energies (78 atoms, 16 k-points, bands at 12 k-points): 8.7 min on 4 vCPUs (Intel Xeon).", "Our DFT code, r²SCAN DFPT Γ-point phonons, permittivity and Born charges with their ground state (78 atoms, 12 k-points, further k-points of its own for the field's response): 18 min on 16 vCPUs (AMD EPYC).", "pydefect, finite-size charge corrections, 19 runs: 2 to 7 s each on 4 vCPUs, summing to 54 s.", "Its runs, timed or not, include those on the perfect crystal, and any on an element, but not those behind its hull of competing phases."]}}